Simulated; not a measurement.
{"formula": "Li7FeO5F", "space_group": "P1", "property": "magnetic ground state among collinear orders", "method": {"name": "r²SCAN+U (U = 2.5 eV on Fe)", "program": "dft", "known_error": "On oxides and halides with a U in our tests, it told rightly whether a magnet has a net moment or is an antiferromagnet in 158 of 184, missed measured ordered moments by 0.3 μB on average, and gave an order to 10 of 11 that really have none. Its competing phases and elements may have used any of our builds. Put on one zero, their energies agreed within 0.13 meV per atom in nine of ten, but about one magnetic run in fifty ended in another state."}, "notes": ["The moments are spins alone, and a site's is that within a sphere whose radius is about 0.4 of its atom's shortest bond.", "A label such as Fe1 counts that element's sites, in the structure's order.", "In our tests on oxides, the gap in r²SCAN with a U missed measured ones by 0.5 eV on average, and was about as often too wide as too narrow."], "caution": "Some of these results are doubtful; see the notes after them.", "structure": {"cell": {"a": 5.405, "b": 5.415, "c": 10.705, "alpha": 86.67, "beta": 86.72, "gamma": 61.58}, "sites": [["Li", "1a", 0, 0, 0], ["Li", "1a", -0.0126, 0.3184, 0.6628], ["Li", "1a", 0.0356, 0.9684, 0.5151], ["Li", "1a", 0.0673, 0.5905, 0.1508], ["Li", "1a", 0.2982, 0.9559, 0.7959], ["Li", "1a", 0.3285, 0.6193, 0.665], ["Li", "1a", 0.37, 0.9434, 0.164], ["Li", "1a", 0.6254, 0.3402, 0.1673], ["Li", "1a", 0.6442, 0.0593, 0.6525], ["Li", "1a", 0.6736, 0.6685, 0.4992], ["Li", "1a", 0.6985, 0.6385, 0.016], ["Li", "1a", 0.7212, 0.9033, 0.2924], ["Li", "1a", 0.9399, 0.7119, 0.7983], ["Li", "1a", 0.9607, 0.3091, 0.3011], ["Fe", "1a", 0.3519, 0.3269, 0.4213], ["Fe", "1a", 0.3605, 0.313, 0.9214], ["O", "1a", 0.0215, 0.3451, 0.4741], ["O", "1a", 0.0098, 0.9672, 0.6996], ["O", "1a", 0.0563, 0.636, 0.9685], ["O", "1a", 0.2899, 0.321, 0.7556], ["O", "1a", 0.3484, 0.2585, 0.2558], ["O", "1a", 0.3622, 0.6031, 0.4935], ["O", "1a", 0.3711, 0.9837, 0.9698], ["O", "1a", 0.6395, 0.3163, 0.9948], ["O", "1a", 0.6769, 0.0207, 0.4636], ["O", "1a", 0.716, 0.6207, 0.2015], ["F", "1a", 0.6481, 0.6905, 0.7016], ["F", "1a", 0.9969, 0.9811, 0.2]], "relaxed_in": "r²SCAN+U (U = 2.5 eV on Fe)", "starting_structure": "a calculated one from the Materials Project"}, "values": {"magnetic_order": "ferrimagnetic", "kind_of_order_is_decided_in_this_method": false, "net_moment_μB_per_formula_unit": 0.0, "site_moments_μB": {"Fe1": 3.08, "Fe2": -3.08, "O1": 0.1, "O3": -0.11, "O4": -0.1, "O5": 0.1, "O6": 0.08, "O7": -0.1, "O8": -0.08, "O9": 0.11}, "list_of_orders": [{"order": "the ground state's order (spins opposed in all of the Fe1–Fe2 pairs at 5.35 Å, none of the Fe1–Fe1 pairs at 5.41 Å and all of the Fe1–Fe2 pairs at 7.35 Å)", "energy_meV_per_magnetic_atom": -0.2}, {"order": "spins opposed in half of the Fe1–Fe2 pairs at 5.35 Å, none of the Fe1–Fe1 pairs at 5.41 Å and none of the Fe1–Fe2 pairs at 7.35 Å", "energy_meV_per_magnetic_atom": -0.1}, {"order": "spins opposed in half of the Fe1–Fe2 pairs at 5.35 Å, none of the Fe1–Fe1 pairs at 5.41 Å and all of the Fe1–Fe2 pairs at 7.35 Å", "energy_meV_per_magnetic_atom": -0.1}, {"order": "parallel spins", "energy_meV_per_magnetic_atom": 0}]}, "ground_state": {"method": "r²SCAN+U", "program": "dft", "energy_above_hull_meV_per_atom": 68}, "notes_on_the_results": {"notes": ["By their coarse meshes of k-points, the list's energies can be several meV off.", "The lowest orders that were compared lie within 1 meV per magnetic atom of each other, so in this method the crystal would order only below about 10 K, if at all, unless other pairs of spins couple more strongly.", "The magnetic order is undecided, since the lowest states are too close to rank with confidence. One of them has a net moment of 4.0 μB per formula unit, and the values are for another. Its opposed Fe moments are equal, as in an antiferromagnet, and it counts as ferrimagnetic only because no symmetry relates their sites. Spins are opposed in all of the Fe1–Fe2 pairs at 5.35 Å and in none of the Fe1–Fe1 pairs at 5.41 Å.", "This is the lowest state found from 17 collinear starts. The list's distances and energies, per Fe, are from rougher runs with fewer k-points, on the structure relaxed from parallel spins. With the full k-points, and relaxed only where that promised a gain, this state lies 0.2 meV per Fe below parallel spins. Relaxing this order promised next to no gain, so its structure is the one to which the parallel start relaxed. In the rougher runs, an opposed order at +0.7 meV per Fe has a gap in r²SCAN+U that is 0.12 eV wider than parallel spins'. The list leaves out further states, from +0.5 up.", "The electrons with a U may settle in several states, and this is the lowest that a search found in this cell."]}}